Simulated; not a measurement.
{"material": "ZrO2 with Gd on 6.25% of the cation sites and compensating vacancies on 1.56% of the O sites, as a (111) film at -3% biaxial strain", "series": ["Fluorite oxides with 2 Gd on cation sites and 1 anion vacancy, in a cell of 32 formula units, as a (111) film at -3% strain: the host changes", "ZrO2 with 2 X on cation sites and 1 anion vacancy, in a cell of 32 formula units, as a (111) film at -3% strain: the element X changes", "ZrO2 with 2 Gd on cation sites and 1 anion vacancy, in a cell of 32 formula units, as a (111) film: the strain changes"], "method": "Plane-wave PAW DFT in our DFT code, with static nuclei, in a neutral periodic cell of 32 formula units, Zr30Gd2O63. Structures were searched with the learned potential PET-MAD, which also proposed the steps, and relaxed on r²SCAN+rVV10's forces at the k-point (¼, ¼, ¼). Values in r²SCAN, PBEsol and LDA are each relaxed again in that functional, on its own lattice, and HSE06's are single points on the r²SCAN+rVV10 structures. Energies, gaps and charges are taken on four k-points that include Γ, after a search for lower electronic states, which also tries spin in the main method, and in the others if the gap is narrow. A gap is between the last filled and the first empty level there, a defect's included. The smooth cutoff is centred at 570 eV, or 510 eV in HSE06. The film is a bulk cell with no surfaces, whose plane is held at this strain from the same composition's stress-free polar phase (positive is tensile). It can stretch and shear out of that plane. The polar phase's long axis is a, its polar and spacer layers alternate along b, and its polar axis is c. Space groups are those of the pure oxides. Each phase was tested for a plateau by relaxing its atoms further, towards 0.001 eV/Å, and then its cell if they moved, and any fall of over 0.5 meV per formula unit was kept. The cations are in one fixed quasi-random arrangement. The 4f shell of Gd is held in the core. VASP 6.6.1 repeated the r²SCAN+rVV10 points at (¼, ¼, ¼) and 600 eV. Coordinations are Hoppe's effective ones, with their weighted bond lengths. PET-MAD tried each compensating vacancy or guest anion on each site in turn, separately in each stress-free phase. The search for the tetragonal phase leans against forms in which Hf and Zr lose their eighth bond, and of two searches for a sevenfold phase, one that keeps it whole is preferred to one that half collapses. Each rival phase is clamped to the same plane, in the lowest of the orientations that fit it best. The polar phase has the film's named orientation, and is listed again in its own lowest one, which is the fair match for its rivals. Lattices are in the first one's axes. The orientations that are tried follow the pure phase's shape and symmetry, so with dopants or vacancies an untried one can lie lower. The other methods keep the main one's orientations, which needn't be their lowest, as the functionals differ in how far they favour a denser one. A phase that wasn't found may last in an orientation that fits less well. Two cells' levels are lined up by the mean electrostatic potential at their O atoms. There is no vibrational, surface or interface energy.", "known_errors": ["The checks against measurements give mean differences, for r²SCAN+rVV10 unless another method is named. Our marks were set beforehand. A value's is in brackets, and changes between compositions or stresses have to be within 50% of their size, with 80% going the right way.", "The polar phase's lattice constants, against measured ones of HfO2 with Ce, Y or Zr and of ZrO2: 0.6% off on 16 values (mark 1%). This met our marks.", "The HSE06 gap, against a film of Hf0.5Zr0.5O2: 6% too high on 1 value (mark 10%). This met our marks.", "The tetragonal phase's energy over the monoclinic's at 0 K, against the heats of that change in hot HfO2 and ZrO2: 28% too high on 2 values (mark 30%); the change is 98% off. This missed our marks.", "Whether the dopants with which one lab found a high remanent polarisation (Y, La, Sr, Ba, Nd, Sm and Er) favour polar over monoclinic HfO2, at 6.25%, more than those with a low one (Al, Ga, In, Mg, Co and Ni): 42 of 42 pairs go the right way. This met our marks. The order within either group wasn't tested.", "Which way HfO2's phases move with more Y, Sr, Ba, Mg or Ce, against experiment: 5 of 6 go the right way. This met our marks. The wrong one is Mg's.", "Other dopants weren't checked, nor the effects of vacancies or strain.", "VASP's r²SCAN+rVV10 differs by 6% on 23 energies (of 36 meV per formula unit on average).", "In undoped crystals, on 33 energies (of 47 meV per formula unit on average), the differences from the RPA are 6% for r²SCAN+rVV10, 33% for r²SCAN, 13% for PBEsol, 35% for LDA and 50% for HSE06.", "A doped cell's stress-free phases are searched twice, the second time harder. So a lower form may remain.", "Another quasi-random arrangement of the dopants changed 84 energies between phases by 24% on average, and 28 meV per formula unit at most."], "doubts": ["Some of these results are doubtful; see the notes after them."], "energy_over_the_antipolar_phase_meV_per_formula_unit": {"tetragonal (P4₂/nmc)": {"r²SCAN+rVV10": -37.2, "r²SCAN": -44.8, "PBEsol": -44.5, "LDA": -54.3, "HSE06": -48.9, "r²SCAN+rVV10 in VASP": -37.9, "methods_agree_on_the_sign": "yes"}}, "lowest_of_these": {"r²SCAN+rVV10": "tetragonal", "r²SCAN": "tetragonal", "PBEsol": "tetragonal", "LDA": "tetragonal", "HSE06": "tetragonal", "r²SCAN+rVV10 in VASP": "tetragonal", "note": "In r²SCAN+rVV10 a cell that isn't counted as its phase lies lower still: the monoclinic start's end."}, "phases": {"polar orthorhombic (Pca2₁)": {"search": "PET-MAD relaxed 17 starts, of which 13 kept this phase, and r²SCAN+rVV10 refined 2.", "not_found": "In r²SCAN+rVV10 it relaxed to a structure nearer to the tetragonal phase. It ended 0.25 Å rms from the pure tetragonal phase, with 0 atoms over 0.7 Å from its sites, and 18% of the way to the polar phase. That end lies at -30.5 meV per formula unit from the antipolar phase."}, "monoclinic (P2₁/c)": {"search": "PET-MAD relaxed 2 starts, of which 0 kept this phase, and r²SCAN+rVV10 refined 1.", "not_found": "In r²SCAN+rVV10 it relaxed to a structure nearer to the tetragonal phase. It ended 0.21 Å rms from the pure tetragonal phase, with 0 atoms over 0.7 Å from its sites, and 8% of the way to the monoclinic phase. That end lies at -40.6 meV per formula unit from the antipolar phase."}, "antipolar orthorhombic (Pbca)": {"search": "PET-MAD relaxed 29 starts, of which 29 kept this phase, and r²SCAN+rVV10 refined 3.", "r²SCAN+rVV10": {"a_b_c_A": [5.218, 5.016, 5.075], "angles_deg": [87.9, 87.7, 88.0], "volume_per_cation_site_A3": 33.14, "by_element": {"Gd": {"coordination": 6.8, "bond_A": 2.288, "bader_charge_e": 2.19}, "Zr": {"coordination": 6.7, "bond_A": 2.126, "bader_charge_e": 2.68}, "O": {"coordination": 3.4, "bond_A": 2.13, "bader_charge_e": -1.34}}, "mean_stress_in_the_plane_GPa": -11.2}, "r²SCAN": {"a_b_c_A": [5.23, 5.03, 5.091], "angles_deg": [87.9, 87.8, 88.0]}, "PBEsol": {"a_b_c_A": [5.205, 5.007, 5.065], "angles_deg": [87.9, 87.7, 88.0]}, "LDA": {"a_b_c_A": [5.163, 4.972, 5.025], "angles_deg": [87.9, 87.7, 87.9]}, "gap_eV": {"r²SCAN+rVV10": 4.07, "r²SCAN": 4.1, "PBEsol": 3.59, "LDA": 3.59, "HSE06": 5.18}, "lowest_sites_found": [{"what": "anion vacancy", "bonded_sites": ["Gd", "Zr", "Zr"], "nearest_dopant_A": 2.0}]}, "tetragonal (P4₂/nmc)": {"search": "PET-MAD relaxed 19 starts, of which 19 kept this phase, and r²SCAN+rVV10 refined 4.", "r²SCAN+rVV10": {"a_b_c_A": [5.117, 5.256, 5.134], "angles_deg": [84.8, 88.2, 86.5], "volume_per_cation_site_A3": 34.3, "by_element": {"Gd": {"coordination": 7.6, "bond_A": 2.345, "bader_charge_e": 2.22}, "Zr": {"coordination": 6.4, "bond_A": 2.134, "bader_charge_e": 2.68}, "O": {"coordination": 3.3, "bond_A": 2.144, "bader_charge_e": -1.35}}, "mean_stress_in_the_plane_GPa": -2.7, "rms_shift_from_the_pure_phase_A": 0.23, "share_of_Hf_and_Zr_with_eight_bonds_of_those_that_vacancies_allow": 0.19}, "r²SCAN": {"a_b_c_A": [5.136, 5.325, 5.167], "angles_deg": [84.0, 88.0, 85.9]}, "PBEsol": {"a_b_c_A": [5.109, 5.278, 5.139], "angles_deg": [84.2, 87.9, 86.1]}, "LDA": {"a_b_c_A": [5.056, 5.094, 5.043], "angles_deg": [86.4, 88.7, 87.8]}, "gap_eV": {"r²SCAN+rVV10": 4.48, "r²SCAN": 4.4, "PBEsol": 3.94, "LDA": 3.95, "HSE06": 5.6}, "lowest_sites_found": [{"what": "anion vacancy", "bonded_sites": ["Zr", "Zr", "Zr", "Zr"], "nearest_dopant_A": 4.1}]}, "best-oriented polar": {"search": "PET-MAD relaxed 21 starts, of which 14 kept this phase, and r²SCAN+rVV10 refined 3.", "not_found": "In r²SCAN+rVV10 it relaxed to a structure nearer to the tetragonal phase. It ended 0.25 Å rms from the pure tetragonal phase, with 0 atoms over 0.7 Å from its sites, and 18% of the way to the polar phase. That end lies at -30.5 meV per formula unit from the antipolar phase."}, "non-polar orthorhombic (Pbcn)": {"not_found": "It wasn't found without stress, so it wasn't tried as a film."}}, "r²SCAN+rVV10_structure_of_the_polar_start's_end": {"cell_A": [[10.469, 0.352, 0.311], [0.232, 10.222, 0.311], [0.232, 0.352, 10.253]], "fractional_positions": {"Gd": "0.0035 0.0128 0.0270; 0.2391 0.4944 0.2585", "Zr": "0.0019 0.9991 0.5191; 0.0020 0.2484 0.2810; 0.9962 0.2532 0.7669; 0.0093 0.5170 0.0085; 0.9964 0.5030 0.5179; 0.9887 0.7461 0.2632; 0.9950 0.7567 0.7644; 0.2476 0.9906 0.2640; 0.2528 0.9978 0.7602; 0.2598 0.2390 0.0038; 0.2616 0.2371 0.5055; 0.2498 0.4995 0.7583; 0.2609 0.7419 0.0024; 0.2663 0.7417 0.5100; 0.4969 0.9808 0.9999; 0.4978 0.9814 0.4941; 0.4931 0.2282 0.2429; 0.4977 0.2321 0.7463; 0.4952 0.4788 0.9952; 0.4884 0.4775 0.4936; 0.4883 0.7268 0.2429; 0.4993 0.7298 0.7485; 0.7585 0.0195 0.2863; 0.7628 0.0111 0.7802; 0.7353 0.2421 0.0100; 0.7529 0.2655 0.5304; 0.7448 0.5269 0.2943; 0.7611 0.5181 0.7861; 0.7520 0.7632 0.0303; 0.7558 0.7680 0.5339", "O": "0.1506 0.1430 0.1515; 0.1090 0.1280 0.4000; 0.1554 0.1478 0.6516; 0.1127 0.1581 0.8954; 0.0637 0.3977 0.1649; 0.1354 0.3730 0.4233; 0.0844 0.4110 0.6815; 0.1658 0.4050 0.9240; 0.1315 0.6488 0.1286; 0.0957 0.6340 0.3942; 0.1541 0.6445 0.6418; 0.1105 0.6454 0.8853; 0.0941 0.8963 0.1928; 0.1630 0.8914 0.4290; 0.0931 0.9063 0.6767; 0.1658 0.8981 0.9166; 0.3978 0.1069 0.1296; 0.3553 0.1113 0.3789; 0.4065 0.1136 0.6271; 0.3588 0.1134 0.8786; 0.3570 0.3564 0.1238; 0.3999 0.3558 0.3783; 0.3403 0.3681 0.6279; 0.4045 0.3635 0.8723; 0.3978 0.6123 0.1220; 0.3542 0.6161 0.3824; 0.4069 0.6112 0.6302; 0.3563 0.6145 0.8769; 0.3434 0.8614 0.1336; 0.4080 0.8630 0.3764; 0.3492 0.8659 0.6342; 0.4097 0.8614 0.8799; 0.6459 0.1084 0.1410; 0.6017 0.1262 0.3885; 0.6591 0.1266 0.6480; 0.6047 0.1304 0.8962; 0.6087 0.3617 0.1295; 0.6493 0.3787 0.3890; 0.5911 0.3668 0.6284; 0.6509 0.3779 0.8798; 0.6475 0.6202 0.1460; 0.5963 0.6261 0.3930; 0.6597 0.6279 0.6493; 0.6031 0.6240 0.8938; 0.5914 0.8596 0.1314; 0.6594 0.8819 0.3931; 0.5969 0.8707 0.6354; 0.6566 0.8820 0.8920; 0.8801 0.1754 0.1521; 0.8565 0.1311 0.4044; 0.9076 0.1382 0.6439; 0.8554 0.1331 0.8891; 0.8916 0.3876 0.3891; 0.8445 0.3865 0.6473; 0.8978 0.3803 0.9202; 0.8883 0.6165 0.1524; 0.8471 0.6366 0.4044; 0.9037 0.6371 0.6479; 0.8579 0.6335 0.9001; 0.8419 0.8791 0.1547; 0.9077 0.8807 0.4019; 0.8506 0.8871 0.6463; 0.9006 0.8763 0.8984"}}, "notes_on_the_results": {"doubts": ["The cell that is listed as tetragonal is so only on average. It has distorted with the cell's own period, and only 19% of the Hf and Zr that could have eight bonds keep them. An undistorted tetragonal phase would lie higher."]}, "run_times": ["one phase's search with PET-MAD, and its r²SCAN+rVV10 relaxations in our DFT code, 5 runs (95 atoms): 604 to 1,074 s each on 4 vCPUs (AMD EPYC).", "one phase's search with PET-MAD, and its r²SCAN+rVV10 relaxations in our DFT code, 5 runs (95 atoms): 894 to 1,762 s each on 8 vCPUs (AMD EPYC).", "tighter r²SCAN+rVV10 relaxations of the phases in our DFT code, 3 runs (95 atoms): 90 to 187 s each on 8 vCPUs (Intel Xeon).", "one phase's r²SCAN+rVV10 relaxations in our DFT code as a clamped film, with starts and steps from PET-MAD, 5 runs (95 atoms): 325 to 1,312 s each on 8 vCPUs (AMD EPYC, AMD EPYC 9755, Intel Xeon).", "r²SCAN+rVV10 single points in our DFT code, with a search for lower electronic states and Bader charges (95 atoms): 699 s on 8 vCPUs (AMD EPYC).", "the phases, bands and saddle relaxed again in r²SCAN, in our DFT code, with steps from PET-MAD (95 atoms): 169 s on 8 vCPUs (AMD EPYC).", "tighter r²SCAN relaxations of the phases in our DFT code (95 atoms): 286 s on 8 vCPUs (Intel Xeon).", "r²SCAN single points in our DFT code, with a search for lower electronic states (95 atoms): 242 s on 8 vCPUs (Intel Xeon).", "the phases, bands and saddle relaxed again in PBEsol, in our DFT code, with steps from PET-MAD (95 atoms): 270 s on 8 vCPUs (Intel Xeon).", "tighter PBEsol relaxations of the phases in our DFT code (95 atoms): 59 s on 8 vCPUs (AMD EPYC).", "PBEsol single points in our DFT code, with a search for lower electronic states (95 atoms): 141 s on 8 vCPUs (Intel Xeon).", "the phases, bands and saddle relaxed again in LDA, in our DFT code, with steps from PET-MAD (95 atoms): 111 s on 8 vCPUs (AMD EPYC).", "tighter LDA relaxations of the phases in our DFT code (95 atoms): 76 s on 8 vCPUs (Intel Xeon).", "LDA single points in our DFT code, with a search for lower electronic states (95 atoms): 80 s on 8 vCPUs (AMD EPYC).", "HSE06 single points in our DFT code, with a search for lower electronic states (95 atoms): 635 s on 16 vCPUs (Intel Xeon 6975P-C)."]}